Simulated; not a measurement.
{"formula": "Dy6FeSb2", "space_group": "P-62m", "property": "plasma frequency and Fermi velocity", "method": {"name": "r²SCAN+rVV10", "program": "Our DFT code and BoltzTraP2 26.3.1", "known_error": "In our tests on 28 metals, its plasma frequencies missed the measured ones by 13% in the median and were mostly too high, most of all in the magnets Fe and FeSn, at 1.7 and 2.6 times the measured."}, "notes": ["BoltzTraP2 interpolated the bands from 90 irreducible k-points. The sums over the Fermi surface are at 300 K, without spin–orbit coupling. The plasma frequency is Drude's, unscreened. All electrons are taken to have one mean free path λ, which isn't calculated. Correlations that make electrons heavier are left out.", "These are the figures of the magnetic order that is given, and can change much with that order.", "The remaining notes are on the crystal's structure and ground state.", "Dy is calculated as trivalent, with its 4f electrons held in the core, so their moment and levels are left out. Its PAW file is pslibrary's, regenerated with an added f projector that was set by agreement with VASP.", "r²SCAN puts the magnetic metals Cr, Fe and Co too low in energy beside many of their compounds, so one that has been made can seem unstable, most of all where that element is among its competing phases.", "The ground state's values with spin–orbit coupling are our DFT code's without it, plus the changes that VASP finds in r²SCAN, since our DFT code can't add it with our PAW files that hold 4f electrons in the core.", "r²SCAN+rVV10 can give a metal moments that are too large, or that the real one lacks, and can choose the wrong order."], "caution": "The crystal's structure or ground state is in some doubt; see the notes after the results.", "structure": {"cell": {"a": 8.176, "c": 4.123}, "sites": [["Dy", "3f", 0.4035, 0, 0], ["Dy", "3g", 0.7623, 0, 0.5], ["Fe", "1a", 0, 0, 0], ["Sb", "2d", "1/3", "2/3", 0.5]], "relaxed_in": "r²SCAN+rVV10", "starting_structure": "a measured one from the Crystallography Open Database"}, "values": {"plasma_frequency_eV": 2.04, "rms_fermi_velocity_1e5_m_per_s": 2.38, "resistivity_times_mean_free_path_1e-16_ohm_m2": 30.6, "lowest_plasma_frequency_eV": 1.89, "highest_plasma_frequency_eV": 2.31, "resistivity_times_mean_free_path_along_best_axis_1e-16_ohm_m2": 23.7, "resistivity_times_mean_free_path_along_worst_axis_1e-16_ohm_m2": 35.7, "spin_polarisation_of_current_percent": -9}, "ground_state": {"method": "r²SCAN+rVV10", "program": "our DFT code", "energy_above_hull_meV_per_atom": 20, "magnetic_order_without_4f_moments": "ferrimagnetic", "kind_of_order_is_decided_in_this_method": false}, "notes_on_the_results": {"notes": ["The plasma frequency is 1.89 eV in the ab plane and 2.31 along c, with a root mean square of 2.04.", "The resistivity times λ is 35.7 × 10⁻¹⁶ Ω m² in the ab plane and 23.7 along c, with a harmonic mean of 30.6.", "The mean plasma frequency is 1.37 eV for the majority spin and 1.51 eV for the minority spin, which add in squares. In these sums the two spins have 0.25 and 0.49 states per eV and atom, with root-mean-square velocities of 2.75 and 2.17 × 10⁵ m/s. With one relaxation time, the current's spin polarisation is 9%, in favour of the minority spin.", "The remaining notes are on the crystal's structure and ground state.", "The magnetic order is undecided, since the lowest states are too close to rank with confidence.", "Its lanthanide's own metal may have a lower magnetic order or stacking than we have counted, which could raise the energy above the hull slightly."]}, "run_times": {"this_property": ["Our DFT code, r²SCAN+rVV10 single point with band energies, 3 runs (9 atoms, 576 k-points, spin-polarised): from 41 s (bands at 42 k-points) to 65 s (bands at 320 k-points) on 16 vCPUs (AMD EPYC), summing to 2.6 min.", "BoltzTraP2, band interpolation and Boltzmann transport, 2 runs (9 atoms, 14 bands): 4 s (42 irreducible k-points) and 4 s (90 irreducible k-points) on 4 vCPUs (AMD EPYC).", "Together these used 43 vCPU-minutes."]}}